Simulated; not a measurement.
{"formula": "Rb2LaScS4", "space_group": "P2/m", "property": "spin–orbit splittings at the band edges", "method": {"name": "r²SCAN with spin–orbit coupling", "program": "dft", "known_error": "In our tests on 11 semiconductors with no atom heavier than tellurium, r²SCAN's split-off energies were typically 5% under the measured ones (in Carrier and Wei, arXiv:cond-mat/0403409), while its gaps are usually too narrow, and its spin splittings have had only one test against measurement (Sakano et al., arXiv:1205.3005)."}, "notes": ["The bands, and so the gap, were made self-consistent with spin–orbit coupling, with no atom moved.", "The crystal has an inversion, which with time reversal keeps every level twofold, so no band's spins are split.", "Coordinates of k are in the reciprocal axes of the conventional cell.", "The remaining notes are on the crystal's structure and ground state.", "The gap in r²SCAN+rVV10 is typically 20 to 30% too narrow, by our tests."], "values": {"r²SCAN_gap_without_the_coupling_eV": 2.36, "r²SCAN_gap_with_the_coupling_eV": 2.34, "valence_top_at": "Γ", "conduction_bottom_at": "zone-boundary point k = (0.5, 0.5, −0.5)", "valence_spin_splitting_meV": 0, "valence_spin_splitting_coefficient_α_eV_Å": 0, "conduction_spin_splitting_meV": 0, "conduction_spin_splitting_coefficient_α_eV_Å": 0}, "structure": {"cell": {"a": 7.057, "b": 4.069, "c": 7.941, "beta": 107.07}, "sites": [["Rb", "1a", 0, 0, 0], ["Rb", "1e", 0.5, 0.5, 0], ["La", "1f", 0, 0.5, 0.5], ["Sc", "1g", 0.5, 0, 0.5], ["S", "2m", 0.2566, 0, 0.696], ["S", "2n", 0.2909, 0.5, 0.3122]], "relaxed_in": "r²SCAN+rVV10", "starting_structure": "a calculated one from the Alexandria database"}, "ground_state": {"method": "r²SCAN+rVV10", "program": "dft", "energy_above_hull_meV_per_atom": 43, "magnetic_order": "none"}, "notes_on_the_results": {"notes": ["Without the coupling, the valence edge at Γ has three levels within 264 meV. With it, the second pair of levels there lies 109 meV lower than the first, and the third 291 meV lower. The closest fit to one threefold level has a split-off energy of 103 meV. That doesn't count as a value, since unrelated levels can fit an energy so far under their spread by chance.", "Without the coupling, the conduction edge isn't a threefold level that lies clear of the other bands, so it gets no split-off energy."]}, "run_times": {"this_property": ["r²SCAN single point, 2 runs (8 atoms): 8 s (48 k-points) and 22 s (168 k-points) on 4 vCPUs (Intel Xeon).", "r²SCAN single point with band energies, 2 runs (8 atoms, 48 k-points): 12 s (bands at 20 k-points) and 18 s (bands at 98 k-points) on 4 vCPUs (Intel Xeon).", "r²SCAN+SOC single point with band energies (8 atoms, 48 k-points, with a search for the band edges over many further k-points): 12 s on 16 vCPUs (Intel Xeon).", "Together these used 7.2 vCPU-minutes."]}}